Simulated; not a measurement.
{"formula": "Cs2NaLuF6", "space_group": "Fm-3m", "property": "relaxed structure and formation energy", "method": {"name": "r²SCAN", "program": "dft", "known_error": "On oxides and halides in our tests, it missed measured formation enthalpies by 0.07 eV per atom and volumes by 1% on average. Its competing phases and elements may have used any of our builds. Put on one zero, their energies agreed within 0.13 meV per atom in nine of ten, but about one magnetic run in fifty ended in another state."}, "notes": ["A learned potential took the relaxation's first steps, and DFT finished it. No distortion of lower symmetry was looked for, except any that an order of spins or orbitals brings, so the crystal may be unstable against one.", "The hull is built from a list of measured and predicted phases of these elements, in the same method. Most of those were relaxed by a learned potential and then loosely by DFT, which in a few left the potential's cell as it was.", "The formation energy is relative to bcc Cs, bcc Na, hcp Lu (ferromagnetic in r²SCAN, unlike the real metal; the moments lower that metal by about 25 meV per Lu atom) and F₂ molecules.", "Our list of phases has no other structure of this formula, so none was compared.", "r²SCAN puts Lu's filled 4f levels above fluorine's 2p band, so a fluoride's gap can be too narrow in r²SCAN. In our tests two Lu fluorides' gaps lay 1.2 to 1.3 eV under those with Y in place of Lu, against 0.2 to 0.3 in HSE06.", "The gap of a halide in r²SCAN is typically 25 to 35% too narrow, by our tests."], "values": {"formation_energy_eV_per_atom": -3.588, "energy_above_hull_meV_per_atom": 0, "cohesive_energy_eV_per_atom": 4.79, "band_gap_eV": 7.03, "gap_is_direct": true, "least_direct_gap_eV": 7.03, "density_g_per_cm3": 5.32, "volume_Å3_per_atom": 18.02, "magnetic_order": "none", "dimensions_of_bonding": 3, "is_polar": false, "nearest_neighbours_Å": {"Lu–F": 2.14, "Na–F": 2.34, "Cs–F": 3.17}, "neighbours": {"Cs": "12 F at 3.17 Å [CsF₁₂ cuboctahedron]", "Na": "6 F at 2.34 Å [NaF₆ octahedron]", "Lu": "6 F at 2.14 Å [LuF₆ octahedron]", "F": "1 Lu at 2.14 Å, 1 Na at 2.34 Å and 4 Cs at 3.17 Å"}, "shortest_distances_of_other_pairs_Å": {"Cs–Na": 3.88, "Cs–Lu": 3.88}, "lowest_mixture_of_other_formulas": [{"formula": "Cs3LuF6", "space_group": "C2/c", "share_of_atoms": 0.667, "formation_energy_eV_per_atom": -3.558, "structure_is_by_analogy": true}, {"formula": "NaLuF4", "space_group": "P3", "share_of_atoms": 0.2, "formation_energy_eV_per_atom": -3.953, "structure_is_by_analogy": true}, {"formula": "NaF", "space_group": "Fm-3m", "share_of_atoms": 0.133, "formation_energy_eV_per_atom": -2.951, "structure_is_from": "the Materials Project"}], "energy_above_that_mixture_meV_per_atom": -32}, "structure": {"cell": {"a": 8.966}, "sites": [["Cs", "8c", 0.25, 0.25, 0.25], ["Na", "4a", 0, 0, 0], ["Lu", "4b", 0.5, 0.5, 0.5], ["F", "24e", 0.2615, 0, 0]], "relaxed_in": "r²SCAN", "before_relaxation": {"source": "a calculated one from the Alexandria database", "space_group": "Fm-3m", "cell": {"a": 9.093}, "sites": [["Cs", "8c", 0.25, 0.25, 0.25], ["Na", "4a", 0, 0, 0], ["Lu", "4b", 0.5, 0.5, 0.5], ["F", "24e", 0.2651, 0, 0]]}}, "notes_on_the_results": {"notes": ["Through its 6 F, Na shares corners with 6 Lu. Through its 6 F, Lu shares corners with 6 Na. That count leaves out Cs.", "The relaxed crystal is itself among the listed phases, one built by analogy with a form of Cs₂NaErF₆.", "No moments survive from a start with parallel spins.", "The band gap is direct, at Γ."]}, "run_times": {"relaxation_and_ground_state": ["The learned potential PET-MAD, first guess at the structure, which DFT may not use (10 atoms): 10 s on 4 vCPUs (Intel Xeon).", "r²SCAN single point, 2 runs (10 atoms): 6 s (6×6×6 k-mesh) and 7 s (4×4×4 k-mesh, spin-polarised) on 4 vCPUs.", "r²SCAN relaxation (10 atoms, 4×4×4 k-mesh, 4 steps): 8 s on 4 vCPUs (Intel Xeon).", "r²SCAN single point with band energies, 2 runs (10 atoms, 4×4×4 k-mesh): 5 s (bands at 2 k-points) and 11 s (bands at 32 k-points) on 4 vCPUs (AMD EPYC).", "Together these used 3.1 vCPU-minutes."]}}